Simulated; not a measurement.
{"formula": "Pd9Zn2In", "space_group": "P4/mmm", "property": "relaxed structure and formation energy", "method": {"name": "r²SCAN", "program": "dft", "known_error": "On alloys and other crystals with few anions or none in our tests, it missed measured formation enthalpies by 0.05 eV per atom and volumes by 1.5% on average. Its competing phases and elements may have used any of our builds. Put on one zero, their energies agreed within 0.13 meV per atom in nine of ten, but about one magnetic run in fifty ended in another state."}, "notes": ["A learned potential took the relaxation's first steps, and DFT finished it. No distortion of lower symmetry was looked for, except any that an order of spins or orbitals brings, so the crystal may be unstable against one.", "The hull is built from a list of measured and predicted phases of these elements, in the same method. Most of those were relaxed by a learned potential and then loosely by DFT, which in a few left the potential's cell as it was.", "In our tests the cohesive energies of 22 transition metals missed by 0.4 eV per atom on average, and a compound carries its elements' errors in proportion.", "The states at the Fermi level are averaged over about 0.1 eV.", "A label such as Pd1 counts that element's sites, in the structure's order.", "The formation energy is relative to fcc Pd (ferromagnetic in r²SCAN, unlike the real metal; the moments lower that metal by about 10 meV per Pd atom), hcp Zn and tetragonal In.", "Our list of phases has no other structure of this formula, so none was compared."], "structure": {"cell": {"a": 3.945, "c": 11.577}, "sites": [["Pd", "1a", 0, 0, 0], ["Pd", "2e", 0, 0.5, 0.5], ["Pd", "2g", 0, 0, 0.3381], ["Pd", "4i", 0, 0.5, 0.1756], ["Zn", "2h", 0.5, 0.5, 0.3382], ["In", "1c", 0.5, 0.5, 0]], "relaxed_in": "r²SCAN", "before_relaxation": {"source": "a calculated one from the Alexandria database", "space_group": "P4/mmm", "cell": {"a": 3.973, "c": 11.758}, "sites": [["Pd", "1a", 0, 0, 0], ["Pd", "2e", 0, 0.5, 0.5], ["Pd", "2g", 0, 0, 0.338], ["Pd", "4i", 0, 0.5, 0.1754], ["Zn", "2h", 0.5, 0.5, 0.3376], ["In", "1c", 0.5, 0.5, 0]]}}, "values": {"formation_energy_eV_per_atom": -0.363, "energy_above_hull_meV_per_atom": 50, "cohesive_energy_eV_per_atom": 3.88, "band_gap_eV": 0.0, "states_at_fermi_level_per_eV_per_atom": 0.93, "unenhanced_sommerfeld_coefficient_mJ_per_K2_per_mol_of_atoms": 2.19, "density_g_per_cm3": 11.09, "volume_Å3_per_atom": 15.01, "magnetic_order": "none", "dimensions_of_bonding": 3, "is_polar": false, "nearest_neighbours_Å": {"Pd–Pd": 2.72, "Pd–Zn": 2.72, "Pd–In": 2.79}, "neighbours": {"Pd1": "4 In at 2.79 Å and 8 Pd at 2.83 Å [cuboctahedron]", "Pd2": "4 Zn at 2.72 Å and 8 Pd (4 at 2.72 and 4 at 2.79 Å) [cuboctahedron]", "Pd3": "8 Pd (4 at 2.72 and 4 at 2.73 Å) and 4 Zn at 2.79 Å [cuboctahedron]", "Pd4": "8 Pd (2 at 2.73, 4 at 2.79 and 2 at 2.83 Å), 2 Zn at 2.73 Å and 2 In at 2.83 Å [cuboctahedron]", "Zn": "12 Pd (4 at 2.72, 4 at 2.73 and 4 at 2.79 Å) [cuboctahedron]", "In": "12 Pd (4 at 2.79 and 8 at 2.83 Å) [cuboctahedron]"}, "shortest_distances_of_other_pairs_Å": {"Zn–Zn": 3.75, "Zn–In": 3.92, "In–In": 3.94}, "lowest_mixture_of_other_formulas": [{"formula": "Pd2Zn", "space_group": "Pnma", "share_of_atoms": 0.458, "formation_energy_eV_per_atom": -0.48, "structure_is_from": "the Materials Project"}, {"formula": "Pd4In", "space_group": "I4/m", "share_of_atoms": 0.417, "formation_energy_eV_per_atom": -0.414, "structure_is_from": "our own calculations"}, {"formula": "Pd8Zn", "space_group": "I4/mmm", "share_of_atoms": 0.125, "formation_energy_eV_per_atom": -0.166, "structure_is_from": "OQMD"}], "energy_above_that_mixture_meV_per_atom": 50}, "notes_on_the_results": {"notes": ["No lower state came from starting with parallel or opposed spins."]}, "run_times": {"relaxation_and_ground_state": ["The learned potential PET-MAD, first guess at the structure, which DFT may not use (12 atoms): 16 s on 4 vCPUs (AMD EPYC).", "r²SCAN single point, 16 runs (12 atoms): from 12 s (243 k-points, light settings) to 2.6 min (243 k-points, spin-polarised, light settings) on 4 vCPUs (Intel Xeon), summing to 9.0 min.", "r²SCAN single point, 4 runs (12 atoms, 243 k-points, spin-polarised, light settings): 23 to 26 s each on 16 vCPUs (Intel Xeon), summing to 97 s.", "r²SCAN relaxation (12 atoms, 200 k-points, 5 steps): 11 s on 16 vCPUs (Intel Xeon).", "r²SCAN single point with band energies (12 atoms, 256 k-points, bands at 126 k-points): 15 s on 16 vCPUs (Intel Xeon).", "Together these used 70 vCPU-minutes."]}}